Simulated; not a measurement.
{"reaction": "SiH3Me → SiH2 + CH4", "what": "Reductive elimination of H–Me from methylsilane, in the gas", "ligands": {"Me": "methyl"}, "about": "Each species is calculated as one uncharged molecule in vacuum, in its lowest form found, whatever its form in a real solid, liquid or vapour. Molecules are chosen to fill series, and some have never been made.", "series": ["Reductive elimination of H–Me from MH3Me, in the gas", "Reductive elimination of H–X from SiH3X, in the gas", "Reductive elimination of H–Me from SiHMeZ2, in the gas"], "method": {"program": "The DFT code, in Gaussian basis sets, with all electrons and scalar relativity (X2C).", "structures": "Shapes, conformers and spins were searched with the learned potential OrbMol-v2. The lowest few of each spin were then relaxed in PBE0-D3(BJ), which also gave the harmonic vibrations. That used x2c-TZVPPall on C and H, and the energies' basis on other atoms.", "energies": "Single points on those structures, each with a search for lower electronic states, in x2c-TZVPPall (quadruple zeta from K on) with added diffuse functions, and with no counterpoise correction. Open shells are unrestricted, and so is a singlet where that lowers it. Each species has the spin that is lowest in ωB97M-V, which is the main method. ωB97M(2) is a double hybrid.", "CCSD(T)": "On restricted Hartree–Fock orbitals, in x2c-TZVPPall, plus MP2's change on going to x2c-QZVPPall with added diffuse functions. Hf to Hg instead have cc-pwCVTZ-PP and cc-pwCVQZ-PP, with core potentials. The valence is correlated, with any shells just under it, and the rest is frozen. It isn't extrapolated to a complete basis.", "thermal_terms": "An ideal gas at 1 bar, of rigid rotors with PBE0-D3(BJ)'s unscaled harmonic vibrations. The entropy of modes under about 100 cm⁻¹ is damped by Grimme's formula. Only one conformer counts, so entropies and free energies of floppy molecules are rough. All the methods share these terms, and the spin–orbit shift.", "charges_and_bond_orders": "Intrinsic charges and spin populations come from the DFT code's own form of intrinsic atomic orbitals, and bond orders are Wiberg–Mayer indices in similar orbitals.", "spin_orbit_coupling": "Only degenerate radicals' first-order lowering is counted, from their PBE0 orbitals, or for a free atom from the DFT code's built-in PBE atom."}, "check_against_measurements": "On 16 measured enthalpies of reductive elimination (of H2, CH4, SiH4 or a halogen, mostly from groups 13 and 14), ωB97M-V is off by a mean of 11 kJ/mol (3.7%), and passes the marks that were set beforehand. Its changes between like molecules are 14% off, and 16 of the 16 clear ones have the right sign. The other methods' mean errors are PBE0-D3(BJ) 2.6% on 17, r²SCAN-D4 5.1% on 17, ωB97M(2) 2.3%, CCSD(T) 2.1% on 17. Cases that the two ωB97M functionals were probably fitted to don't count for those.", "check_of_the_search": "Of 139 random reactions that were searched again, with 2.5 times the effort and other random starts, 0 of 263 species and 2 of 32 saddles came out over 4 kJ/mol lower. The largest fall in a barrier was 41 kJ/mol (13%). The reaction enthalpies moved by a mean of 0.1 kJ/mol (0.04%). That leaves out 1 whose repeat hadn't ended.", "products_less_reactants": {"enthalpy_at_298_K_kJ_per_mol": {"ωB97M-V": 218.6, "PBE0-D3(BJ)": 233.9, "r²SCAN-D4": 239.8, "ωB97M(2)": 222.6, "CCSD(T)": 218.9}, "agreement": "The 5 values agree on its sign. They span 21 kJ/mol, or 10% of ωB97M-V's.", "its_parts_kJ_per_mol": {"ωB97M-V electronic energy": 223.9, "spin–orbit shift": 0.0, "PBE0-D3(BJ) zero-point energy": -11.7, "heating to 298 K": 6.5}, "PBE0-D3(BJ)_entropy_at_298_K_J_per_mol_K": 138, "ωB97M-V_Gibbs_energy_at_1_bar_kJ_per_mol": {"298 K": 177, "500 K": 150, "700 K": 123}, "D3(BJ)_dispersion's_part_of_PBE0's_value_kJ_per_mol": 4.9}, "barrier": {"path": "One step, in the reactant's spin, in which a hydrogen moves from the centre to the ligand, which leaves. No other mechanism was searched, and one may be faster.", "search": "It's the lowest found in 16 tries with the learned potential OrbMol-v2, refined in PBE0-D3(BJ). It was followed downhill to both sides in PBE0-D3(BJ) too.", "check_against_measurements": "A check on 9 measured activation energies (of β-hydride elimination from alkyls of B, Al and Ga, and of the decay of SiH4, Si2H6 and GeH4) missed its marks, as only 5 gave a saddle in PBE0. With ωB97M-V added for such saddles, 9 of the same cases give one, and ωB97M-V is off by a mean of 10 kJ/mol (6.3%), and most on Si2H6, whose saddle lies under its products. Its changes between like molecules are 83% off, and too few are clear for a verdict.", "from_the_separate_reactants_to_the_saddle_without_tunnelling": {"enthalpy_at_298_K_kJ_per_mol": {"ωB97M-V": 301.2, "PBE0-D3(BJ)": 288.0, "r²SCAN-D4": 282.8, "ωB97M(2)": 307.2, "CCSD(T)": 299.4}, "agreement": "The 5 values agree on its sign. They span 24 kJ/mol, or 8% of ωB97M-V's.", "its_parts_kJ_per_mol": {"ωB97M-V electronic energy": 307.9, "spin–orbit shift": 0.0, "PBE0-D3(BJ) zero-point energy": -7.5, "heating to 298 K": 0.7}, "PBE0-D3(BJ)_entropy_at_298_K_J_per_mol_K": 17, "ωB97M-V_Gibbs_energy_at_1_bar_kJ_per_mol": {"298 K": 296, "500 K": 294, "700 K": 291}, "D3(BJ)_dispersion's_part_of_PBE0's_value_kJ_per_mol": -0.3}, "saddle_in_PBE0-D3(BJ)": {"imaginary_wavenumber_cm⁻¹": 1224, "breaking": [{"bond": "Si–H", "length_Å": 1.511, "order": 0.69}, {"bond": "Si–C", "length_Å": 2.243, "order": 0.76}], "forming": [{"bond": "C–H", "length_Å": 1.516, "order": 0.27}], "moving_hydrogen's_intrinsic_charge_e": 0.08, "centre's_intrinsic_charge_e": 0.19, "atoms_Å": "Si 0.000 0.000 0.000; H 1.231 -0.668 -0.501; H -0.547 0.858 -1.086; H 0.271 0.797 1.255; C 1.282 1.733 0.621; H 2.037 1.476 1.360; H 1.742 1.896 -0.348; H 0.715 2.610 0.924"}}, "rates": {"method": "Transition-state theory for this one path, with no tunnelling or recrossing. It's capped where the step or its reverse would outrun the collisions of hard spheres 5 Å across. It's the forward rate alone, in the high-pressure limit, so a small molecule at a reactor's pressure can be far slower, and a surface far faster. The rates aren't checked against measurements, and an error of 10 kJ/mol changes one 8-fold at 300 °C. The methods share their entropies, whose error can be tenfold too, and isn't in the spread.", "200 °C": {"log10_of_the_rate_per_s": {"ωB97M-V": -19.5, "PBE0-D3(BJ)": -18.0, "r²SCAN-D4": -17.4, "ωB97M(2)": -20.1, "CCSD(T)": -19.3}, "spread_across_methods_in_powers_of_ten": 2.7, "in_ωB97M-V": {"set_by": "the saddle", "ΔH_kJ_per_mol": 301, "log10_of_the_prefactor_of_exp(−ΔH/RT)_per_s": 13.8}}, "300 °C": {"log10_of_the_rate_per_s": {"ωB97M-V": -13.6, "PBE0-D3(BJ)": -12.4, "r²SCAN-D4": -11.9, "ωB97M(2)": -14.1, "CCSD(T)": -13.4}, "spread_across_methods_in_powers_of_ten": 2.2, "in_ωB97M-V": {"set_by": "the saddle", "ΔH_kJ_per_mol": 301, "log10_of_the_prefactor_of_exp(−ΔH/RT)_per_s": 13.8}}, "400 °C": {"log10_of_the_rate_per_s": {"ωB97M-V": -9.5, "PBE0-D3(BJ)": -8.5, "r²SCAN-D4": -8.1, "ωB97M(2)": -10.0, "CCSD(T)": -9.4}, "spread_across_methods_in_powers_of_ten": 1.9, "in_ωB97M-V": {"set_by": "the saddle", "ΔH_kJ_per_mol": 300, "log10_of_the_prefactor_of_exp(−ΔH/RT)_per_s": 13.8}}}, "species": [{"species": "SiH3Me", "name": "methylsilane", "formula": "CH6Si", "spin": "singlet", "starts_relaxed": {"by the learned potential": 16, "by DFT, until clearly higher": 3}, "in_PBE0-D3(BJ)": {"bonds_to_the_centre": [{"ligand": "H", "count": 3, "distances_Å": {"Si–H": 1.487}, "bond_order": 0.96, "relaxed_force_constant_N_per_m": 280, "ligand's_intrinsic_charge_e": -0.13}, {"ligand": "Me", "count": 1, "distances_Å": {"Si–C": 1.87}, "bond_order": 0.95, "relaxed_force_constant_N_per_m": 289, "ligand's_intrinsic_charge_e": -0.27}], "angles_degrees": {"C–Si–H": [111], "H–Si–H": [108]}, "centre's_charge_e": {"intrinsic": 0.65, "Bader": 2.72}, "dipole_moment_D": 0.82, "highest_filled_level_eV": -9.23, "orbital_gap_eV": 9.03, "zero_point_energy_kJ_per_mol": 159.6, "entropy_at_298_K_J_per_mol_K": 255, "strongest_harmonic_infrared_bands_[cm⁻¹,km/mol]": [[515, 17], [880, 124], [934, 200], [951, 71], [2213, 326]], "atoms_Å": "Si 0.000 0.000 0.000; H 0.834 -1.147 -0.449; H -0.952 0.337 -1.092; H -0.787 -0.435 1.185; C 1.072 1.473 0.422; H 1.771 1.227 1.223; H 1.650 1.793 -0.446; H 0.460 2.315 0.752"}}, {"species": "SiH2", "name": "silylene", "formula": "H2Si", "spin": "singlet", "spins_tried": ["singlet", "triplet"], "starts_relaxed": {"by the learned potential": 14, "by DFT, until clearly higher": 6}, "in_PBE0-D3(BJ)": {"bonds_to_the_centre": [{"ligand": "H", "count": 2, "distances_Å": {"Si–H": 1.525}, "bond_order": 0.98, "relaxed_force_constant_N_per_m": 239, "ligand's_intrinsic_charge_e": -0.12}], "angles_degrees": {"H–Si–H": [91]}, "centre's_charge_e": {"intrinsic": 0.23, "Bader": 1.36}, "dipole_moment_D": 0.16, "highest_filled_level_eV": -6.89, "orbital_gap_eV": 3.77, "zero_point_energy_kJ_per_mol": 30.5, "entropy_at_298_K_J_per_mol_K": 208, "strongest_harmonic_infrared_bands_[cm⁻¹,km/mol]": [[1009, 74], [2042, 479]], "atoms_Å": "Si 0.000 0.000 0.000; H -1.239 -0.856 0.246; H 0.580 -1.053 -0.939"}}, {"species": "CH4", "name": "methane", "formula": "CH4", "smiles": "C", "spin": "singlet"}], "run_times": ["search over shapes, conformers and spins, with the learned potential OrbMol-v2, 3 runs (3 to 8 atoms): 11 to 19 s each on 4 vCPUs (AMD EPYC).", "PBE0-D3(BJ) relaxations and vibrations, in the DFT code, 3 runs (3 to 8 atoms): 7 to 23 s each on 4 vCPUs (AMD EPYC, Intel Xeon).", "single points in four functionals, with PBE0's charges and bond orders, in the DFT code, 4 runs (3 to 8 atoms): 11 to 37 s each on 4 vCPUs (AMD EPYC).", "CCSD(T) in a triple-zeta basis, and MP2 in a quadruple-zeta one, in the DFT code, 2 runs (8 atoms): 5 to 10 s each on 8 vCPUs (AMD EPYC).", "CCSD(T) in a triple-zeta basis, and MP2 in a quadruple-zeta one, in the DFT code, 2 runs (3 to 5 atoms): 5 s each on 4 vCPUs (AMD EPYC).", "search for the saddle point, with the learned potential OrbMol-v2 (8 atoms): 63 s on 4 vCPUs (AMD EPYC).", "PBE0-D3(BJ) saddle search and vibrations, in the DFT code (8 atoms): 38 s on 4 vCPUs (AMD EPYC)."]}